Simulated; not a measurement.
{"formula": "Rh2UO6", "space_group": "P4_2/mnm", "property": "Raman spectrum", "method": {"name": "harmonic modes at Γ, from force constants, Born charges and Raman tensors by perturbation theory in r²SCAN, with Placzek's formula for a powder's areas at 532 nm and 300 K, off resonance", "program": "The DFT code, with our own scripts for the modes, their symmetries and their areas", "known_error": "In our tests on 40 insulators, half of 110 measured Raman lines were met within 1.4%, and nine in ten within 7%; the line of largest area was the one that is measured strongest in 8 of 10 crystals (whose spectra we took from memory), and no efficiency was set against a measured one."}, "notes": ["Strongest means of largest area. Widths aren't calculated, and a narrow line may stand taller.", "Only a few kinds of bond are examined in naming a mode's motion, so it may also stretch others.", "The vibrations are calculated without spin–orbit coupling, which can shift them with such heavy atoms.", "The remaining notes are on the crystal's structure and ground state.", "Where empty 5f levels set the gap, that in r²SCAN can be far narrower than a hybrid functional's, and we haven't tested it against measurement.", "With spin–orbit coupling a gap in r²SCAN is usually too narrow, so it needn't be nearer the real one than the gap without."], "caution": "Some of these results are doubtful; see the notes after them.", "structure": {"cell": {"a": 4.765, "c": 9.367}, "sites": [["Rh", "4e", 0, 0, 0.3304], ["U", "2a", 0, 0, 0], ["O", "4f", 0.3131, 0.3131, 0], ["O", "8j", 0.2985, 0.2985, 0.3322]], "relaxed_in": "r²SCAN", "starting_structure": "a calculated one from the Materials Project"}, "values": {"lines_allowed_by_symmetry": 16, "strongest_line_cm-1": 728, "strongest_line_percent_of_area": 68, "strongest_line_efficiency_1e-9_per_cm_per_sr": 13000, "total_efficiency_1e-9_per_cm_per_sr": 19000, "lines": [{"frequency_cm-1": 82, "symmetry": "B1g", "area_percent_of_strongest": "<1", "kinetic_energy_and_motion": "O 100%"}, {"frequency_cm-1": 134, "symmetry": "Eg", "area_percent_of_strongest": "<1", "kinetic_energy_and_motion": "Rh 76%, O 24%"}, {"frequency_cm-1": 249, "symmetry": "Eg", "area_percent_of_strongest": "<1", "kinetic_energy_and_motion": "Rh 85%"}, {"frequency_cm-1": 259, "symmetry": "B2g", "area_percent_of_strongest": "<1", "kinetic_energy_and_motion": "Rh 86%"}, {"frequency_cm-1": 275, "symmetry": "A1g", "area_percent_of_strongest": 4, "kinetic_energy_and_motion": "Rh 98%"}, {"frequency_cm-1": 291, "symmetry": "Eg", "area_percent_of_strongest": "<1", "kinetic_energy_and_motion": "O 80%, Rh 20%"}, {"frequency_cm-1": 334, "symmetry": "B1g", "area_percent_of_strongest": "<1", "kinetic_energy_and_motion": "O 100%"}, {"frequency_cm-1": 431, "symmetry": "Eg", "area_percent_of_strongest": 2, "kinetic_energy_and_motion": "O 94%; stretches Rh–O"}, {"frequency_cm-1": 498, "symmetry": "Eg", "area_percent_of_strongest": 5, "kinetic_energy_and_motion": "O 98%; stretches Rh–O"}, {"frequency_cm-1": 506, "symmetry": "A1g", "area_percent_of_strongest": 8, "kinetic_energy_and_motion": "O 100%; stretches Rh–O and U–O"}, {"frequency_cm-1": 558, "symmetry": "Eg", "area_percent_of_strongest": 1, "kinetic_energy_and_motion": "O 90%; stretches Rh–O"}, {"frequency_cm-1": 589, "symmetry": "B2g", "area_percent_of_strongest": 2, "kinetic_energy_and_motion": "O 87%; stretches Rh–O"}, {"frequency_cm-1": 617, "symmetry": "B2g", "area_percent_of_strongest": 7, "kinetic_energy_and_motion": "O 100%; stretches U–O and Rh–O"}, {"frequency_cm-1": 619, "symmetry": "A1g", "area_percent_of_strongest": 15, "kinetic_energy_and_motion": "O 99%; stretches Rh–O"}, {"frequency_cm-1": 717, "symmetry": "B2g", "area_percent_of_strongest": 2, "kinetic_energy_and_motion": "O 99%; stretches U–O and Rh–O"}, {"frequency_cm-1": 728, "symmetry": "A1g", "area_percent_of_strongest": 100, "kinetic_energy_and_motion": "O 99%; stretches U–O and Rh–O"}], "optical_modes_by_where_symmetry_allows_them": {"Raman": "4A1g + 2B1g + 4B2g + 6Eg", "infrared": "4A2u + 8Eu", "neither Raman nor infrared": "A1u + 2A2g + 5B1u + B2u"}, "mean_electronic_permittivity": 10.3}, "ground_state": {"method": "r²SCAN", "program": "dft", "energy_above_hull_meV_per_atom": 0, "magnetic_order": "none"}, "notes_on_the_results": {"notes": ["In the vibration at 728 cm⁻¹, with the largest move of an atom taken as 0.1 Å, the first-order changes of length include −0.01 to +0.08 Å for Rh–O (2.01 to 2.04 Å long, and changing most at 2.01) and −0.10 to −0.09 Å for U–O (2.08 to 2.11 Å long).", "For the three strongest lines, the sites with at least 15% of the kinetic energy are: O2 (70%) and O1 (29%) in the A1g line at 728 cm⁻¹; O2 (57%) and O1 (42%) in the A1g line at 619 cm⁻¹; O2 (71%) and O1 (29%) in the A1g line at 506 cm⁻¹. An element's sites are numbered in the structure's order.", "With a least direct gap of only 0.72 eV in r²SCAN, the Raman strengths are rough, and in our test a gap of 1.2 eV gave ZnO the wrong strongest line. They grow fast as a gap narrows, so any error in the gap shows in them, and a laser of 2.33 eV that is near the real gap, or above it, gives other strengths, by resonance.", "A compound of uranium(VI) may be coloured, and near resonance with the laser, even where its calculated gap is wide. In our own test HSE06 gave Cs₂UO₂Cl₄, in space group C2/m, a gap of 4.2 eV, whereas that crystal starts to absorb at 2.5 eV (as quoted by Oher et al., arXiv:1912.05408).", "A separate calculation of its harmonic spectrum, by frozen waves, found no imaginary mode at its own wavevectors."]}, "run_times": {"this_property": ["r²SCAN DFPT Γ-point phonons, permittivity and Born charges with their ground state (18 atoms, 192 k-points, 384-point k-mesh for the field's response in a reduced basis): 2.1 min on one H100 GPU.", "r²SCAN DFPT Raman tensors and χ⁽²⁾ with their ground state (18 atoms, 75 k-points, 256-point k-mesh for the field's response in a reduced basis): 14 min on 16 vCPUs (Intel Xeon).", "Together these used 3.8 vCPU-hours and 2.1 min of an H100."]}}